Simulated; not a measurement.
{"film": "amorphous In–Ga–Zn oxide (In:Ga:Zn = 3:1:1)", "defect": "one added O", "series": "Added O atoms in amorphous In–Ga–Zn oxide (In:Ga:Zn = 3:1:1), from site to site", "method": "Plane-wave PAW DFT in our DFT code, at the one k-point (¼, ¼, ¼) and at the film's own fixed lattice. r²SCAN found the structures, with the middle of a smooth cutoff at 330 eV in the searches and then at 540 eV. HSE06, DD-PBE0 and HISS are single points at those structures, at 510 eV. DD-PBE0 has 1/ε∞ = 0.26 of exact exchange, by the film's calculated ε∞, and HISS is a double range-separated hybrid. An even number of electrons was relaxed without spin, and then tested for a lower magnetic state in r²SCAN, but in the hybrids only at a peroxide's saddles with a narrow gap. \"HSE06, relaxed\" is no single point, but has each structure converged again in HSE06. At each charge DFT relaxed starting structures about the site. Where a first round of those gave a form of the wanted sort, with an even number of electrons, a learned potential proposed more. The lowest form of that sort was taken, which needn't be the lowest in the cell. Where hops were searched, it then settled, step by step, into any lower minimum that it reaches with its charge kept, either over less than 0.2 eV or, if that minimum is no hop away, by a way no higher than its lowest hop. The film wasn't annealed about it. At −2 the added O is an oxide ion like the rest, and is taken to be the one that is left over when all O are matched to the perfect film's sites by the least movement. At 0 two O are bonded, as a peroxide. The first starts lay within about 3.5 Å of the chosen O, and were followed wherever they relaxed to. The charge −1, which has one hole within 4.2 Å of the added O, was searched from their forms. A single hole counts as trapped if two atoms have at least 0.45 of its spin in r²SCAN, by Hirshfeld's moments. r²SCAN tends to spread a hole, and to distort the film too little about it. It may find none where a hybrid would, and the hybrids' single points may bind one too weakly. That, or a missed form, would make the correlation energy U too low. So a hole was also relaxed in HSE06 directly, with the metals pushed back from one O near the defect, and the spin set there. It began from r²SCAN's lowest minimum, or from the form with no hole, and r²SCAN's starts may include its result. In \"HSE06, relaxed\", levels and comparisons between sites take the lower of the two forms, unless that hole went over 4.2 Å away. Where it's over 0.1 eV the lower, those comparisons leave out the other methods' values that involve this charge, as a film's means always do. They leave out those values in every method where HSE06's hole didn't stay at the defect, and r²SCAN's lies over 0.2 eV above one that spread or went elsewhere. A formation energy has the Fermi level at the same method's conduction edge, counts O from ½O₂ at rest, and has Kumagai and Oba's correction for a charge's images. A level (q/q′) is the Fermi level at which those charges' lowest forms tie. Unless they say otherwise, levels are counted from the same method's conduction edge in the perfect cell, with its atoms at rest, so a positive one is in the band. The valence edge is that cell's highest filled level, and a level under it means that the holes would rather be in the band. Two charges' forms may lie at different places, and what is calculated from both then includes the energy of that move. The edges are from a 2×2×2 mesh through Γ. Electrons that spread over more than a quarter of the atoms are the band's, and give no value. Atoms' charges and spins, lengths and harmonic wavenumbers are r²SCAN's, the last with all but the defect's own atoms held. A free energy adds the ideal gases, those atoms' modes and an O₂'s spin states, less the chosen O's three modes for each O of the film that those atoms include or replace, and no other change in the film's vibrations or edges. To see whether the glass itself had relaxed, each of r²SCAN's forms was undone and relaxed, which can miss a gain. A form one hop away wasn't, and may include one. It's the end of a hop that was recorded, and others may end lower. In, Ga and Zn count as bonded to O, F or N within 2.65, 2.35 and 2.5 Å, and to Cl within 0.35 more. Two anions are bonded within 2.1 Å, or 2.3 with Cl. A metal's count of O leaves out an added O₂. Its bond to O is broken or made if it passes that length by 0.15 Å on both sides. Coordinates are in Å from the middle of the defect's anions, or from the O that has most of a lone hole, as are a form's distances to the chosen site and to other forms. The film's change leaves out any atom that is added or taken out, with its bonds.", "film's_making": "The film is modelled by 8 cubic, periodic and stoichiometric cells of 168 atoms, with no surface and no hydrogen of their own. A learned potential cooled each from a melt, at 10 K/ps from 1,900 to 700 K, at no pressure. r²SCAN relaxed the cells to zero pressure, though a cube keeps a shear stress of about 1 GPa, and aged them: it put a vacancy (neutral, and +2) or a proton at each O, or a hydride beside each metal atom, relaxed, undid that and relaxed again, and kept any form that was over 0.04 eV lower with no O–O or metal–metal bond. A wider search can still find lower ones. A sputtered or ALD film isn't made so, and its structure may differ.", "known_errors": "At 30 sites of ten such defects in three compositions, r²SCAN's search was repeated with up to twice the starts and other random shakes. Of their 55 forms, 51 kept their energy within 0.05 eV. The other four differed by 0.3 to 0.5 eV (20 to 35% of r²SCAN's mean gap), two each way, so a search can miss a lower form. In cells four times as large, relaxed again in r²SCAN at the lower cutoff and with no new search, 55 formation energies moved by 0.13 eV, and 39 levels by 0.12 (root mean squares; both about 9% of that gap). Those of charged added O, of two holes and of two trapped electrons moved by up to 0.5. At the same structures, 16 r²SCAN levels differed in VASP by 0.04 eV, and 47 formation energies by 0.08 (root mean squares; 3 and 6% of that gap). From each method's conduction edge, 27 two-electron levels of added O, and of N, F or Cl in an O's place, lay on average 0.60 eV higher in r²SCAN than in the RPA with G₀W₀'s edge, and 0.42 higher in HSE06 (20 and 14% of G₀W₀'s gap). DD-PBE0's and HISS's differed from the RPA's by 2 and 4% of it (root mean squares).", "lab_check": "No energy or level of this defect in an amorphous film was compared with a measurement, so those and their trends with composition are unchecked. We found no sound measured energy of a peroxide of In, Ga or Zn. In crystals, the enthalpies of making Li₂O₂, SrO₂ and BaO₂ from their metals' oxides and O₂ were compared with measured ones, at 298 K and with r²SCAN's harmonic modes. HSE06's were too high by 0.29 eV for each added O (a root mean square; 49% of their size), which misses our bar of 0.2 eV, DD-PBE0's by 49%, HISS's by 41% and r²SCAN's by 27%. HSE06's changes between metals were off by 17% of the measured changes, within our bar of 50%. HSE06's gap of amorphous InGaZnO₄ is 21% under measured ones, and DD-PBE0's and HISS's are 8 to 9% over.", "cell": {"atoms": "In42 Ga14 Zn14 O98", "side_Å": 12.91, "film's_density_g/cm³": 6.27}, "site": "cell 7, site 151, an O that was chosen at random, apart from its cell's others", "cell's_gap_eV": {"r²SCAN": 1.14, "HSE06": 2.19, "DD-PBE0": 2.97, "HISS": 3.07, "HSE06, relaxed": 2.24}, "calculated_static_permittivity_in_the_correction": 13.9, "charges": [{"charge": "0", "starting_structures": "39", "it_is": "a peroxide ion", "bonds": ["O–O at 1.467 Å"], "its_anions": [{"atom": "O", "its_metals_(and_how_many_O_each_has)": "Zn at 1.99 Å (4 O), In at 2.18 Å (5 O)", "Bader_charge_e": -0.68}, {"atom": "O", "its_metals_(and_how_many_O_each_has)": "In at 2.15 Å (6 O), In at 2.24 Å (6 O), In at 2.64 Å (6 O)", "Bader_charge_e": -0.72}], "from_the_chosen_site_Å": 3.05, "film's_change": {"furthest_move": "O by 0.71 Å", "move_over_0.5_Å": "1 O", "bonds_broken": "1 In–O, 2 Ga–O and 1 Zn–O", "bonds_made": "1 Ga–O"}, "atoms_within_3.5_Å_xyz": "O 0.64 0.34 -0.09; O -0.64 -0.34 0.09; Zn 0.62 2.20 0.63; In -1.25 -0.89 -1.89; In 2.17 -0.69 1.08; In -1.62 -1.20 1.91; O 0.75 -0.88 2.64; O -1.41 2.46 0.52; In -2.89 1.05 -0.02; O -2.14 0.96 -2.03; O -2.91 -1.11 0.11; O 2.12 -2.49 -0.05; O 3.07 1.10 0.43; O -0.15 -2.57 -2.19", "its_own_atoms'_wavenumbers_cm⁻¹": [894, 508, 461, 347, 274, 239], "formation_energy_eV": {"r²SCAN": 0.45, "HSE06": 0.62, "DD-PBE0": 0.6, "HISS": 0.42, "HSE06, relaxed": 0.63}, "to_add_for_a_free_energy_eV": {"against": "0.2 bar of O₂"}}, {"charge": "−1", "starting_structures": "10, of which 4 trapped their charge on other atoms", "its_anions": [{"atom": "O", "its_metals_(and_how_many_O_each_has)": "In at 2.11 Å (5 O), In at 2.26 Å (6 O), In at 2.51 Å (7 O), In at 2.63 Å (6 O)", "Bader_charge_e": -0.95, "spin": 0.59}], "atoms_with_at_least_0.1_of_the_hole's_spin": [{"atom": "O", "its_metals_(and_how_many_O_each_has)": "In at 2.11 Å (5 O), In at 2.26 Å (6 O), In at 2.51 Å (7 O), In at 2.63 Å (6 O)", "Bader_charge_e": -0.95, "spin": 0.59, "is_the_defect's_own_atom": true}, {"atom": "O", "its_metals_(and_how_many_O_each_has)": "Zn at 1.98 Å (4 O), In at 2.15 Å (6 O), In at 2.16 Å (6 O)", "Bader_charge_e": -1.14, "spin": 0.28, "from_the_first_Å": 2.37, "is_the_defect's_own_atom": false}], "from_the_chosen_site_Å": 2.81, "film's_change": {"furthest_move": "O by 0.64 Å", "move_over_0.5_Å": "1 O and 1 In", "bonds_broken": "2 In–O"}, "atoms_within_3.5_Å_xyz": "O 0.00 0.00 0.00; In -1.33 0.71 1.48; In -0.76 1.13 -1.81; O 0.60 2.22 -0.55; In 1.12 -1.79 -1.36; In 2.27 1.26 0.43; O -0.33 -2.67 -0.10; O 0.35 -0.35 -2.71; O 2.65 -0.47 -0.67; O -2.51 1.16 -0.37; O 1.36 1.19 2.33; O -0.87 -0.75 2.84; O -2.67 -1.63 0.83; In 1.13 -0.91 3.07; Ga -2.08 -2.67 -0.59", "formation_energy_eV": {"r²SCAN": 0.45, "HSE06": 0.67, "DD-PBE0": 0.32, "HISS": 0.14, "HSE06, relaxed": 0.64}, "of_which_the_images'_correction_in_r²SCAN_eV": 0.08, "the_hole_as_it_relaxed_in_HSE06_directly,_with_that_method's_lengths_and_spins": {"its_anions": [{"atom": "O", "its_metals_(and_how_many_O_each_has)": "In at 2.11 Å (5 O), In at 2.27 Å (6 O), In at 2.55 Å (7 O), In at 2.64 Å (6 O)", "spin": 0.7}], "atoms_with_at_least_0.1_of_the_hole's_spin": [{"atom": "O", "its_metals_(and_how_many_O_each_has)": "In at 2.11 Å (5 O), In at 2.27 Å (6 O), In at 2.55 Å (7 O), In at 2.64 Å (6 O)", "spin": 0.7, "is_the_defect's_own_atom": true}, {"atom": "O", "its_metals_(and_how_many_O_each_has)": "Zn at 1.99 Å (4 O), In at 2.13 Å (6 O), In at 2.15 Å (6 O)", "spin": 0.23, "from_the_first_Å": 2.35, "is_the_defect's_own_atom": false}], "from_the_chosen_site_Å": 2.79, "from_the_other_charges'_forms_Å": {"0": 2.2, "−2": 1.0}, "film's_change": {"furthest_move": "O by 0.62 Å", "move_over_0.5_Å": "1 O and 1 In", "bonds_broken": "2 In–O"}, "formation_energy_eV": {"HSE06, relaxed": 0.65}}}, {"charge": "−2", "starting_structures": "39", "it_is": "an oxide ion", "its_anions": [{"atom": "O", "its_metals_(and_how_many_O_each_has)": "In at 2.10 Å (6 O), In at 2.11 Å (6 O), In at 2.12 Å (6 O)", "Bader_charge_e": -1.28}], "from_the_chosen_site_Å": 3.8, "film's_change": {"furthest_move": "In by 1.03 Å", "move_over_0.5_Å": "1 In and 4 O", "bonds_broken": "4 In–O, 1 Ga–O and 1 Zn–O", "bonds_made": "4 In–O, 1 Ga–O and 1 Zn–O"}, "atoms_within_3.5_Å_xyz": "O 0.00 0.00 0.00; In -0.24 1.14 1.74; In 1.50 -1.35 -0.61; In 0.14 1.56 -1.44; O 1.12 -0.02 -2.41; O -2.09 1.54 0.68; O 0.19 -2.63 0.53; Ga -1.51 -2.24 0.10; O 1.12 2.55 0.26; O 3.07 -0.02 0.01; O -2.26 -1.41 1.56; O -1.89 -1.85 -1.66; O -0.23 -0.44 3.09; Zn -0.55 -1.13 -2.88; O -1.78 0.63 -2.61", "its_own_atoms'_wavenumbers_cm⁻¹": [584, 476, 296], "formation_energy_eV": {"r²SCAN": -0.33, "HSE06": -0.35, "DD-PBE0": -1.05, "HISS": -1.34, "HSE06, relaxed": -0.4}, "of_which_the_images'_correction_in_r²SCAN_eV": 0.36, "to_add_for_a_free_energy_eV": {"against": "0.2 bar of O₂", "100 °C": 0.39}}], "between_the_charges'_forms_in_r²SCAN_Å": {"0 and −1": 2.2, "0 and −2": 2.6, "−1 and −2": 1.0}, "levels_from_the_conduction_edge_eV": {"(0/−2)": {"r²SCAN": -0.39, "HSE06": -0.48, "DD-PBE0": -0.82, "HISS": -0.88, "HSE06, relaxed": -0.52}, "(0/−1)": {"r²SCAN": 0.0, "HSE06": 0.06, "DD-PBE0": -0.28, "HISS": -0.28, "HSE06, relaxed": 0.01}, "(−1/−2)": {"r²SCAN": -0.78, "HSE06": -1.02, "DD-PBE0": -1.37, "HISS": -1.48, "HSE06, relaxed": -1.04}}, "those_levels_over_the_valence_edge_eV": {"(0/−2)": {"r²SCAN": 0.75, "HSE06": 1.71, "DD-PBE0": 2.15, "HISS": 2.19, "HSE06, relaxed": 1.72}, "(0/−1)": {"r²SCAN": 1.14, "HSE06": 2.24, "DD-PBE0": 2.69, "HISS": 2.79, "HSE06, relaxed": 2.25}, "(−1/−2)": {"r²SCAN": 0.35, "HSE06": 1.17, "DD-PBE0": 1.6, "HISS": 1.6, "HSE06, relaxed": 1.19}}, "correlation_energy_U,_the_second_electron's_level_less_the_first's_eV": {"r²SCAN": -0.79, "HSE06": -1.08, "DD-PBE0": -1.09, "HISS": -1.19, "HSE06, relaxed": -1.05}, "stablest_of_these_charges_at_the_conduction_edge,_before_any_hop": {"r²SCAN": "−2", "HSE06": "−2", "DD-PBE0": "−2", "HISS": "−2", "HSE06, relaxed": "−2"}, "those_methods_agree_on_it": true, "notes": ["At charge 0, this is the form into which it settled while its hops were searched, 0.27 eV under the first search's lowest in r²SCAN.", "At charge −2, the film doesn't go back once the defect is undone, but in r²SCAN stays 0.08 eV over where it began."], "note_on_the_runs": "A run of rough relaxations has up to four, with the time of all and the steps of the longest.", "run_times": ["rough r²SCAN relaxations of a search, in our DFT code, 37 runs (168 to 169 atoms): 140 to 1,513 s each on 4 vCPUs (AMD EPYC, Intel Xeon).", "relaxations with a learned potential, and not DFT, 2 runs (169 atoms): 6 to 7 s each on one shared H100.", "r²SCAN relaxation and single point, in our DFT code, 7 runs (168 to 169 atoms): 188 to 982 s each on 8 vCPUs (AMD EPYC, Intel Xeon).", "single points in HSE06, DD-PBE0, HISS, with the search for lower states, in our DFT code, 5 runs (169 atoms): 42 to 128 s each on one H100.", "HSE06 relaxation and single point, in our DFT code, 7 runs (169 atoms): 23 to 64 s each on one H100.", "r²SCAN force constants by finite differences, in our DFT code, 4 runs (168 to 169 atoms): 226 to 848 s each on 8 vCPUs (AMD EPYC, Intel Xeon).", "the molecule O₂ in each method, in our DFT code (2 atoms): 46 s on one H200.", "rough r²SCAN relaxations of a search, in our DFT code (168 atoms): 50 s on 8 vCPUs (AMD EPYC).", "r²SCAN relaxation and single point, in our DFT code (168 atoms): 13 s on one H200.", "single points in HSE06, DD-PBE0, HISS, with the search for lower states, in our DFT code (168 atoms): 40 s on one H200.", "HSE06 relaxation and single point, in our DFT code (168 atoms): 31 s on one H200.", "single points in r²SCAN, HSE06, DD-PBE0, HISS, with the search for lower states, in our DFT code (168 atoms): 127 s on one H200.", "single points in HSE06, with the search for lower states, in our DFT code (168 atoms): 43 s on one H200."]}